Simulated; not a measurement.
{"formula": "VNi4Al5", "space_group": "P4/mmm", "property": "plasma frequency and Fermi velocity", "method": {"name": "r²SCAN", "program": "The DFT code and BoltzTraP2 26.3.1", "known_error": "In our tests on 28 metals, its plasma frequencies missed the measured ones by 13% in the median and were mostly too high, most of all in the magnets Fe and FeSn, at 1.7 and 2.6 times the measured."}, "notes": ["BoltzTraP2 interpolated the bands from 572 irreducible k-points. The sums over the Fermi surface are at 300 K, without spin–orbit coupling. The plasma frequency is Drude's, unscreened. All electrons are taken to have one mean free path λ, which isn't calculated. Correlations that make electrons heavier are left out.", "These are the figures of the magnetic order that is given, and can change much with that order."], "caution": "The crystal's structure or ground state is in some doubt; see the notes after the results.", "structure": {"cell": {"a": 2.818, "c": 15.51}, "sites": [["V", "1a", 0, 0, 0], ["Ni", "2g", 0, 0, 0.2166], ["Ni", "2g", 0, 0, 0.4059], ["Al", "1d", 0.5, 0.5, 0.5], ["Al", "2h", 0.5, 0.5, 0.1229], ["Al", "2h", 0.5, 0.5, 0.3112]], "relaxed_in": "r²SCAN", "starting_structure": "a calculated one from the Alexandria database"}, "values": {"plasma_frequency_eV": 4.09, "rms_fermi_velocity_1e5_m_per_s": 4.83, "resistivity_times_mean_free_path_1e-16_ohm_m2": 14.6, "lowest_plasma_frequency_eV": 2.77, "highest_plasma_frequency_eV": 4.61, "resistivity_times_mean_free_path_along_best_axis_1e-16_ohm_m2": 11.6, "resistivity_times_mean_free_path_along_worst_axis_1e-16_ohm_m2": 30.9}, "ground_state": {"method": "r²SCAN", "program": "dft", "energy_above_hull_meV_per_atom": 17, "magnetic_order": "antiferromagnetic"}, "notes_on_the_results": {"notes": ["The plasma frequency is 4.61 eV in the ab plane and 2.77 along c, with a root mean square of 4.09. On their own k-mesh, these sums have 0.34 states per eV and atom at the Fermi level.", "The resistivity times λ is 11.6 × 10⁻¹⁶ Ω m² in the ab plane and 30.9 along c, with a harmonic mean of 14.6.", "The remaining notes are on the crystal's structure and ground state.", "Only some starts reach its moments, and DFT often gives such a metal moments that the real one lacks, so this one's may not be real.", "Against the structure on which the magnetic orders were first compared, the lowest one's relaxation strains the crystal by up to 1.1% and shifts atoms by up to 0.04 Å."]}, "run_times": {"this_property": ["r²SCAN single point with band energies, 8 runs (20 atoms, 400 k-points, spin-polarised): from 21 s (bands at 40 k-points) to 65 s (bands at 320 k-points) on 16 vCPUs (AMD EPYC), summing to 5.5 min.", "BoltzTraP2, band interpolation and Boltzmann transport, 4 runs (20 atoms, 18 bands): from 6 s (40 irreducible k-points) to 11 s (119 irreducible k-points) on 4 vCPUs (Intel Xeon), summing to 32 s.", "Together these used 90 vCPU-minutes."]}}